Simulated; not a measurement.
{"film": "amorphous HfAl₂O₅", "guest": "Sb", "charge": "+1", "method": "Plane-wave PAW DFT in our DFT code, at Γ, in fixed periodic cells with one added atom of the guest. Many starts were proposed by a learned potential, and r²SCAN found every structure here, with a cutoff of 330 eV, coarse grids and a held total spin. Energies are single points at those structures, with a free spin and the program's search for lower electronic states, in r²SCAN, r²SCAN+rVV10 and PBEsol at 570 eV, and in HSE06 and DD-PBE0 at 510 eV. (The cutoffs are smooth, and the program's warnings quote their upper ends, 10% higher.) Another method may prefer another site, spin or path than r²SCAN's. DD-PBE0 is PBE0 with 1/ε∞ of exact exchange, here 0.3. A full shell with a wide gap was tested for a magnetic state only in r²SCAN. There is no spin–orbit coupling, and no thermal or zero-point term. A cell's highest filled and lowest empty Kohn–Sham levels are given where they lie at the guest, shifted for its images, which can put them outside the gap.", "cells": "The film is modelled by 6 periodic cells, with no surface, which were chosen from 8 for a low energy and a wide gap. First the learned potential PET-MAD-S 1.6 quenched them from the melt at a median rate of about 70 K/ps, with springs to keep hot anions from pairing. r²SCAN, in an earlier build of our DFT code, then aged each by keeping whichever of over 100 local disturbances lowered it, and r²SCAN+rVV10 relaxed it to zero stress. This record uses 2 of them.", "check_against_measurements": "This film and charge haven't been checked. In the method's main check, which it missed, singly charged ions' barriers in SiO₂ and As₂Se₃ were about a quarter too low. Six looser comparisons were from 56% too low to 31% too high, and four disputed or doubtful measurements were missed by factors of 2 to 9.", "known_errors": "Cells' barriers scatter by a median 21% of their mean. A missed chain leaves a barrier too high, and a missed site too low. Searched twice as hard from another seed, 11 barriers under 2.8 eV moved by a mean of 7% (37% at worst). Higher ones are usually too high: 11 moved by a mean of 12% (39% at worst), mostly downwards. The RPA, at r²SCAN's structures, differed from 113 full shells' barriers by a mean of 4%, and VASP's r²SCAN from 14 barriers by 1%. In cells four times as large, 9 barriers at charge +1 moved by a mean of 1.4%, and 3 other saddles weren't found again. Real films have rarer and deeper traps, and other defects, than a few small cells do.", "film_alone": {"atoms_in_a_cell": {"Al": 28, "Hf": 14, "O": 70}, "density_g_per_cm3": 5.83, "r²SCAN_permittivity_at_Γ_as_a_median_of_three_cells": {"static": 13.56, "optical": 3.38}, "gap_at_Γ_eV": {"r²SCAN": 4.77, "r²SCAN+rVV10": 4.72, "PBEsol": 4.12, "HSE06": 5.89, "DD-PBE0": 7.15}}, "definitions": "A cell's barrier is the highest top on the lowest chain of hops found that takes the guest from its lowest site to a site at least 10 Å away, and counts from the lowest site. The search, in r²SCAN, pulled the guest from the low sites in many directions, ran elastic bands between some of them, converged the saddles that mattered, and relaxed to both sides of each. The other methods were run only at the first site and r²SCAN's one or two highest tops, so they can miss their own highest. It's that atom's own barrier, with no field and no other defect. The charge is the whole cell's, and the barrier has no correction for its images. The film's strain energy is that of its atoms as they stand, with the guest taken away, over the untouched film. Its lasting change compares the last site with the first, each emptied and relaxed. Two of the film's atoms count as bonded up to 0.33 Å over their covalent radii's sum, unless both are Si, Ge, B or P and they share two or more N, O or C neighbours. A bond is listed as broken or made only if their distance also changes by over 0.5 Å, and a metal's contacts with metals, Si or Ge aren't listed.", "methods_spread_percent_of_r²SCAN's": 7, "methods_agree_on_the_cells'_order": false, "by_cell": {"cell 1": {"search": "8 paths that a learned potential proposed, 312 pulls and 16 bands met 189 sites and 61 converged saddles, in 17,565 force calls, of which the last 4,872 gained little or nothing.", "r²SCAN": {"lowest_site": {"film's_bonds_changed": {"broken": {"Al–O": 13, "Hf–O": 3}, "made": {"Al–O": 7, "Hf–O": 4}}, "neighbours_Å": "O 1.97, O 2.04, O 2.62, Hf 2.96, Hf 2.97", "guest's_Bader_charge_e": 0.83, "cell's_moment_μB": 0, "highest_filled_level": {"over_the_film's_valence_edge_eV": 1.41, "share_on_the_guest": 0.41}, "lowest_empty_level": {"over_the_film's_valence_edge_eV": 4.22, "share_on_the_guest": 0.26}, "film's_strain_energy_eV": 3.03, "atoms_within_3.6_Å_of_the_guest_xyz": "O 0.26 -1.41 -1.35; O -0.05 1.22 -1.63; O 0.19 1.60 2.06; O -1.96 -2.08 0.66; Hf -1.91 1.51 1.68; Hf 2.84 0.71 0.49; Al 0.40 0.03 2.97; O -2.51 0.03 -1.65; Al 1.89 -2.16 -1.00; O 0.50 -1.72 2.46; Al -1.80 1.73 -1.79; O -1.50 -0.26 2.76; Al 0.59 -0.79 -3.06; O 2.35 2.06 -0.88; Al 0.76 2.88 -1.36; O -2.29 2.38 -0.21; Al -1.24 -2.13 2.34; Al -2.95 -1.53 -0.74; O 2.33 -0.16 2.47; O 3.27 -0.83 -0.61; O 0.27 3.52 0.23"}, "highest_top": {"distance_from_the_lowest_site_Å": 10.0, "film's_bonds_changed_since_then": {"broken": {"Al–O": 1, "Hf–O": 5}, "made": {"Al–O": 4, "Hf–O": 5}}, "neighbours_Å": "O 2.03, O 2.60, Al 2.62", "guest's_Bader_charge_e": 0.68, "cell's_moment_μB": 0.0, "highest_filled_level": {"over_the_film's_valence_edge_eV": 2.15, "share_on_the_guest": 0.41}, "lowest_empty_level": {"over_the_film's_valence_edge_eV": 3.25, "share_on_the_guest": 0.51}, "film's_strain_energy_eV": 4.49, "atoms_within_3.6_Å_of_the_guest_xyz": "O 0.89 0.51 1.75; O -1.82 -0.95 -1.60; Al -0.93 -2.31 0.79; O 0.98 -0.64 -2.41; O 1.89 -2.04 0.08; O 1.48 2.52 0.00; O -1.07 1.80 -2.08; O -1.42 -1.44 2.28; Al -2.56 0.81 -1.67; O -0.74 2.79 1.30; O -0.45 -3.10 -0.85; O -3.26 0.15 -0.10; Hf -0.31 -0.09 3.28; O 3.15 0.24 -1.06; Hf -0.33 3.33 -0.69; Hf -0.45 -2.14 -2.64; Hf 2.59 -1.67 -1.67; Hf 1.25 2.57 2.10; O -2.12 0.88 2.72"}, "hops": [{"top_eV": 3.2, "neighbours_at_the_top_Å": "O 1.98, O 2.25, O 2.40, Al 2.69", "next_site_eV": 1.04, "neighbours_there_Å": "O 2.23, O 2.26, O 2.33, Al 2.67", "guest_moves_Å": 3.3, "film's_largest_move_Å": 2.0, "lesser_sites_passed": 3}, {"top_eV": 3.34, "top_is": "the highest point of a pull or a band, as no saddle converged", "neighbours_at_the_top_Å": "O 2.02, O 2.06, O 2.55, Hf 2.69, Hf 3.16", "next_site_eV": 2.71, "neighbours_there_Å": "O 2.06, O 2.31, O 2.44, O 2.57, Hf 2.92", "guest_moves_Å": 5.0, "film's_largest_move_Å": 0.7, "lesser_sites_passed": 3}, {"top_eV": 4.11, "neighbours_at_the_top_Å": "O 1.95, O 2.16, Al 2.54, O 2.62, O 2.63", "next_site_eV": 2.98, "neighbours_there_Å": "O 2.08, O 2.09, O 2.22, Hf 2.85", "guest_moves_Å": 2.6, "film's_largest_move_Å": 1.2, "lesser_sites_passed": 2}, {"top_eV": 4.4, "neighbours_at_the_top_Å": "O 2.06, O 2.41, O 2.43, O 2.61, Hf 2.65, Hf 2.92", "next_site_eV": 3.3, "neighbours_there_Å": "O 2.13, O 2.19, O 2.32, Al 2.50, Hf 2.77", "guest_moves_Å": 2.0, "film's_largest_move_Å": 1.7}, {"top_eV": 4.15, "neighbours_at_the_top_Å": "O 2.04, O 2.15, O 2.54, O 2.56, Hf 2.71, Al 2.74", "next_site_eV": 2.69, "neighbours_there_Å": "O 2.07, O 2.10, O 2.43, Al 3.05, Hf 3.30", "guest_moves_Å": 1.3, "film's_largest_move_Å": 2.1}, {"neighbours_at_the_top_Å": "O 2.03, O 2.60, Al 2.62", "next_site_eV": 3.72, "neighbours_there_Å": "O 2.00, O 2.20, Al 2.67", "guest_moves_Å": 0.7, "film's_largest_move_Å": 2.0}], "film's_bonds_changed_at_the_end": {"broken": {"Al–O": 1, "Hf–O": 6}, "made": {"Al–O": 3, "Hf–O": 6}}, "lasting_change_in_the_film_eV": 3.18}}, "cell 2": {"search": "9 paths that a learned potential proposed, 629 pulls and 35 bands met 395 sites and 82 converged saddles, in 35,880 force calls, of which the last 4,358 gained little or nothing. It had gone on from a lower site that was found after it first ended.", "r²SCAN": {"lowest_site": {"film's_bonds_changed": {"broken": {"Al–O": 9, "Hf–O": 8}, "made": {"Al–O": 13, "Hf–O": 5}}, "neighbours_Å": "O 2.08, O 2.15, O 2.38, O 2.54, Hf 3.06", "guest's_Bader_charge_e": 0.85, "cell's_moment_μB": 0, "highest_filled_level": {"over_the_film's_valence_edge_eV": 1.65, "share_on_the_guest": 0.43}, "film's_strain_energy_eV": 2.18, "atoms_within_3.6_Å_of_the_guest_xyz": "O 0.22 -1.87 0.87; O -0.95 0.85 1.74; O -0.22 2.37 -0.21; O 0.61 -1.56 -1.91; O 1.28 -0.21 2.68; Hf -2.18 2.06 0.52; Hf 2.73 0.36 1.34; Hf 1.83 -2.48 -0.41; O -3.15 0.06 0.39; Al 1.42 2.98 -0.14; Al -0.50 2.66 -1.99; O 2.00 2.37 1.38; O -2.28 -1.56 -2.14; O -2.20 2.26 -1.59"}, "highest_top": {"distance_from_the_lowest_site_Å": 10.0, "film's_bonds_changed_since_then": {"broken": {"Al–O": 14, "Hf–O": 7}, "made": {"Al–O": 11, "Hf–O": 10}}, "neighbours_Å": "O 2.04, O 2.28, O 2.38, Al 2.57, Hf 2.80", "guest's_Bader_charge_e": 0.65, "cell's_moment_μB": 0, "highest_filled_level": {"over_the_film's_valence_edge_eV": 1.09, "share_on_the_guest": 0.36}, "lowest_empty_level": {"over_the_film's_valence_edge_eV": 3.13, "share_on_the_guest": 0.43}, "film's_strain_energy_eV": 4.27, "atoms_within_3.6_Å_of_the_guest_xyz": "O -0.90 -0.41 -1.78; O -1.48 0.47 1.67; O 1.53 0.18 1.81; Al 0.76 -2.33 0.77; Hf 0.20 2.07 1.87; O 1.78 2.17 0.46; Al -2.50 1.46 0.44; O -0.15 -2.01 2.31; O 1.94 -2.29 -0.81; O -3.12 -0.04 -0.31; O -1.33 2.80 0.57; Hf 0.83 -1.44 -2.76; Al -2.65 -1.22 -1.64; O 2.26 -0.10 -2.48; O 0.23 2.17 -2.60; Al -1.23 1.02 -3.04; Al 1.24 -1.06 3.06; O -2.33 2.01 -1.83; O -1.93 -2.85 -1.01"}, "hops": [{"top_eV": 1.95, "neighbours_at_the_top_Å": "O 2.05, O 2.23, O 2.40", "next_site_eV": 0.09, "neighbours_there_Å": "O 2.05, O 2.14, O 2.53", "guest_moves_Å": 0.7, "film's_largest_move_Å": 2.4}, {"top_eV": 4.2, "top_is": "the highest point of a pull or a band, as no saddle converged", "neighbours_at_the_top_Å": "O 1.95, O 2.04, Al 2.51, Al 2.70", "next_site_eV": 2.36, "neighbours_there_Å": "O 1.98, O 2.02, Al 2.56, Al 2.81", "guest_moves_Å": 3.5, "film's_largest_move_Å": 1.2, "lesser_sites_passed": 1}, {"top_eV": 4.41, "top_is": "the highest point of a pull or a band, as no saddle converged", "neighbours_at_the_top_Å": "O 1.98, O 2.25, O 2.50, Al 2.56, Al 2.73", "next_site_eV": 0.12, "neighbours_there_Å": "O 2.08, O 2.22, O 2.45, O 2.55, Hf 3.13", "guest_moves_Å": 4.1, "film's_largest_move_Å": 2.5, "lesser_sites_passed": 2}, {"top_eV": 4.1, "top_is": "the highest point of a pull or a band, as no saddle converged", "neighbours_at_the_top_Å": "O 1.84, O 2.10, Al 2.86, Hf 2.91", "next_site_eV": 2.1, "neighbours_there_Å": "O 2.09, O 2.10, Hf 2.93, Al 3.10", "guest_moves_Å": 2.8, "film's_largest_move_Å": 1.7, "lesser_sites_passed": 14}, {"top_eV": 3.9, "neighbours_at_the_top_Å": "O 2.05, O 2.20, O 2.22, O 2.58, Al 2.64", "next_site_eV": 1.38, "neighbours_there_Å": "O 2.15, O 2.15, O 2.33", "guest_moves_Å": 6.8, "film's_largest_move_Å": 1.3, "lesser_sites_passed": 4}, {"top_eV": 4.52, "neighbours_at_the_top_Å": "O 2.04, O 2.28, O 2.38, Al 2.57, Hf 2.80", "next_site_eV": 4.05, "neighbours_there_Å": "O 1.98, O 2.06, O 2.47, Al 2.56, Hf 2.85", "guest_moves_Å": 3.0, "film's_largest_move_Å": 1.7, "lesser_sites_passed": 5}], "film's_bonds_changed_at_the_end": {"broken": {"Al–O": 16, "Hf–O": 8}, "made": {"Al–O": 13, "Hf–O": 9}}, "lasting_change_in_the_film_eV": -0.12}}}, "doubts": ["Some of these results are doubtful; see the notes after them."], "notes_on_the_results": {"doubts": ["In cell 1 the guest leaves the film damaged, so a lower way probably exists, which may be a collective one."]}, "run_times": ["further relaxations at one charge, in r²SCAN at the searches' cutoff, in our DFT code, 2 runs (113 atoms): 64 to 87 s each on one H100.", "a stretch of the search for hops, in r²SCAN at the searches' cutoff, in our DFT code, 7 runs (113 atoms): 372 to 1,526 s each on one H100.", "searches for saddles and their ends with a learned potential, and not DFT, 6 runs (113 atoms): 329 to 659 s each on one shared H100.", "saddles from proposed paths, in r²SCAN at the searches' cutoff, in our DFT code, 3 runs (113 atoms): 99 to 269 s each on one H100.", "single points in r²SCAN, with the search for lower states, in our DFT code, 9 runs (112 to 113 atoms): 108 to 1,084 s each on 8 vCPUs (AMD EPYC 9755).", "single points in r²SCAN, then r²SCAN+rVV10, then PBEsol, with the search for lower states, in our DFT code, 6 runs (113 atoms): 181 to 846 s each on 8 vCPUs (AMD EPYC 9755).", "single points in HSE06, then DD-PBE0, with the search for lower states, in our DFT code, 6 runs (113 atoms): 35 to 47 s each on one H100.", "relaxations of the film with the guest taken out, in r²SCAN at the searches' cutoff, in our DFT code, 3 runs (112 atoms): 173 to 524 s each on 4 vCPUs (AMD EPYC 9755).", "bands that could complete a lower chain, in r²SCAN at the searches' cutoff, in our DFT code (113 atoms): 83 s on one H100."]}